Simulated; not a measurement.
{"formula": "CoCr2TiO6", "space_group": "R3", "property": "band gap", "method": {"name": "HSE06, without phonons or spin–orbit coupling", "program": "dft", "known_error": "In our tests on 44 magnetic insulators of 3d metals, HSE06 missed the measured gap, mostly an edge of absorption, by 0.7 eV on average, and was usually too wide."}, "notes": ["The least direct gap is taken within one spin.", "HSE06's band edges were sought on its k-mesh, at points where the ground state's bands lie at or near their edges, and where its own levels pointed to a narrower gap. So a place that symmetry doesn't fix is usually taken from those bands, and is only rough.", "Excitations within a partly filled d shell can absorb light far below this gap.", "Coordinates of k are in the reciprocal axes of the conventional cell.", "The remaining notes are on the crystal's structure and ground state.", "r²SCAN+U can choose the wrong magnetic order, or give one to a crystal that really has none."], "structure": {"cell": {"a": 5.038, "c": 13.668}, "sites": [["Co", "3a", 0, 0, 0], ["Cr", "3a", 0, 0, 0.2089], ["Cr", "3a", 0, 0, 0.7076], ["Ti", "3a", 0, 0, 0.5054], ["O", "9b", -0.0003, 0.3148, 0.1155], ["O", "9b", 0.0472, 0.6844, 0.2772]], "relaxed_in": "r²SCAN+U (U = 2.3 eV on Co, 1 eV on Cr and 1.4 eV on Ti)", "starting_structure": "a calculated one from the Alexandria database"}, "values": {"band_gap_eV": 3.57, "gap_type": "between opposite spins", "valence_top_at": "near k = (0.5, −0.25, 0.75)", "conduction_bottom_at": "zone-boundary point k = (0, 0.5, 1)", "least_direct_gap_eV": 3.67, "least_direct_gap_at": "zone-boundary point k = (0, 0.5, 1)", "sizes_of_the_largest_moments_within_atomic_spheres_μB": {"Co": 2.55, "Cr": 2.49}}, "ground_state": {"method": "r²SCAN+U", "program": "dft", "energy_above_hull_meV_per_atom": 56, "band_gap_eV": 2.53, "magnetic_order": "ferrimagnetic"}, "notes_on_the_results": {"notes": ["The valence top is in the majority spin, and the conduction bottom in the other."]}, "run_times": {"this_property": ["HSE06 single point with band energies (10 atoms, 4×4×4 k-mesh, bands at 4 k-points, spin-polarised): 29 s on 16 vCPUs (AMD EPYC)."]}}